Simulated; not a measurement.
{"formula": "Ag10Si3S11", "space_group": "P-1", "property": "point defect", "of": {"defect": "interstitial Si"}, "method": {"name": "r²SCAN supercell at one k-point, searched from several starting structures in PBEsol, corrected for its size, and set against HSE06's band edges", "program": "VASP 6.6.1, with our DFT code for the band edges and the permittivity, and pydefect 0.10.1 for the correction"}, "notes": ["Charges from +4 to −2 were calculated, in a supercell of 96 atoms whose images lie 12.8 Å apart. There, at one mean-value k-point, away from Γ, VASP relaxed 25 defect structures with PBEsol, and then, with r²SCAN, the best at each charge that the defect held. A relaxation stops, often at its first step in the second functional, once it is predicted to gain under 4 meV more in the first or 8 meV in the second, and that gain is counted. One that runs out of steps may have up to 50 meV left. The size correction (after Kumagai and Oba) uses a static permittivity of 11.3 to 14.7 by axis.", "Each charge's spin was chosen at a k-point that splits degenerate levels, and in PBEsol unless another came close there, so a higher one may be the true one. Only its likeliest places were calculated, so a lower one may have been missed. Only the nearest neighbours are listed, so longer bonds may be left out.", "The remaining notes are on the crystal's structure and ground state.", "r²SCAN puts Cu's and Ag's filled d levels too high, so such a compound's gap is typically 0.6 to 1.1 eV too narrow, and can close."], "caution": "Some of these results are doubtful; see the notes after them.", "values": {"stable_charges": null, "transition_levels": null, "formation_energy_with_fermi_level_at_valence_band_top_eV": null, "formation_energy_with_fermi_level_in_mid_gap_eV": null}, "structure": {"cell": {"a": 6.433, "b": 12.389, "c": 13.569, "alpha": 68.7, "beta": 80.06, "gamma": 79.15}, "sites": [["Ag", "2i", 0.0087, 0.2668, 0.3129], ["Ag", "2i", 0.0588, 0.687, 0.4706], ["Ag", "2i", 0.1143, 0.9625, 0.6534], ["Ag", "2i", 0.2051, 0.5852, 0.0357], ["Ag", "2i", 0.2349, 0.4007, 0.8316], ["Ag", "2i", 0.2864, 0.8375, 0.1225], ["Ag", "2i", 0.2851, 0.3615, 0.6297], ["Ag", "2i", 0.3278, 0.0234, 0.9009], ["Ag", "2i", 0.3916, 0.9674, 0.2989], ["Ag", "2i", 0.3367, 0.7308, 0.8108], ["Si", "2i", 0.1938, 0.1793, 0.0639], ["Si", "2i", 0.3024, 0.5137, 0.3021], ["Si", "2i", 0.4845, 0.2094, 0.4604], ["S", "2i", 0.0168, 0.5258, 0.6647], ["S", "2i", 0.0312, 0.3285, 0.1049], ["S", "2i", 0.1053, 0.0175, 0.1782], ["S", "2i", 0.1111, 0.2021, 0.911], ["S", "2i", 0.1945, 0.8639, 0.5141], ["S", "2i", 0.285, 0.1564, 0.609], ["S", "2i", 0.3232, 0.6796, 0.3084], ["S", "2i", 0.3954, 0.1718, 0.3365], ["S", "2i", 0.4704, 0.4962, 0.1577], ["S", "2i", 0.4705, 0.8186, 0.9456], ["S", "2i", 0.4819, 0.3963, 0.4295]], "relaxed_in": "r²SCAN", "starting_structure": "a calculated one from the Materials Project"}, "ground_state": {"method": "r²SCAN", "program": "our DFT code", "energy_above_hull_meV_per_atom": 0, "magnetic_order": "none"}, "notes_on_the_results": {"notes": ["The band edges are HSE06's, by our DFT code, 2.0 eV apart. Aligned by the mean electrostatic potential, HSE06's valence-band top lies 0.48 eV below r²SCAN's, and its conduction-band bottom 0.15 eV above r²SCAN's, whose gap is 1.38 eV with the supercell's settings. Unless it is said below, a deep level stays put while those edges move, so its depth changes by that edge's shift.", "The defect's levels aren't settled, since at a charge of +4 the whole cell rearranged. Started from the same rearrangement, the perfect supercell gains nothing that matters in PBEsol, so the rearrangement is the defect's own, and reaches too far for this cell.", "The study goes on without counting those runs of the defect, so none of the numbers below is settled. That leaves no calculated state at a charge of +4, though one there may be stable. It may lie far lower, so any formation energy below may be far too high, and any charge beyond those that were calculated is a guess. As the Fermi level rises through the gap, the defect's charge goes from +2 to 0, then −2. (+2/0) lies 0.85 eV above the valence-band top and 1.17 eV below the conduction-band bottom. It takes more than one electron at once (negative U), and there the charge +1 lies 0.25 eV higher. (0/−2) lies 1.87 eV above the valence-band top and 0.14 eV below the conduction-band bottom. It takes more than one electron at once, but there the charge −1 lies 0.00 eV higher, so near that a negative U isn't shown.", "At a charge of +2, it has 2 S at 2.18 to 2.21 Å and 2 Ag at 2.48 to 2.60 Å, and 2 Ag atoms have moved 1.1 to 1.2 Å away from it. At a charge of 0, it has 1 S at 2.06 Å, 1 Si at 2.31 Å and 1 Ag at 2.40 Å, and one Ag atom has moved 1.2 Å away from it. At a charge of −2, it has 1 S at 2.10 Å, 1 Si at 2.30 Å and 3 Ag at 2.39 to 2.51 Å, and 2 Ag atoms have moved 1.3 to 1.7 Å off their sites.", "Formation energy, not settled: 3.17 eV with the Fermi level in mid-gap (1.48 eV at the valence-band top and 2.89 eV at the conduction-band bottom), under the conditions of growth that favour the defect most, with a chemical potential, counted from the element at 0 K, of −1.17 eV for Si, in equilibrium with elemental Ag and solid SiS₂ from the Materials Project. Under the conditions that favour it least, it costs 1.15 eV more.", "At a charge of +1 the defect can capture a hole from the valence-band top, which frees 1.09 eV. Its luminescence isn't settled, since its levels aren't, so these numbers are only for information. The atoms then move, by 5.0 amu^½ Å in mass-weighted distance, and give 0.25 eV to phonons, so the emission peaks at 0.84 eV. Of that relaxation, 0.10 eV is the correction for the cell's size, mostly for the ions' polarisation beyond it. The motion and its forces are only those within the cell. By the forces that set off that motion, the phonons' mean energy is 33 meV, and so the Huang–Rhys factor is 7.6. That makes the band 0.22 eV wide at half its height in the cold, and 0.29 eV at 300 K. The two states' parabolas cross 0.69 eV up, which is the classical barrier to capture without light. Any error in HSE06's gap passes into these energies. This capture is at the level (+2/+1), 1.09 eV above the valence-band top and 0.92 eV below the conduction-band bottom. That isn't among the levels above, since the state at a charge of +1 misses being stable by 0.25 eV where it comes nearest. In that state, with one unpaired electron and 49% of the atoms' spin on one Si and one Ag, it has 2 S at 2.20 to 2.28 Å and 2 Ag at 2.44 to 2.64 Å, and 2 Ag atoms have moved 1.1 to 1.2 Å away from it.", "At a charge of +4 and −2 at least one starting structure didn't settle, or rearranged the whole cell, and is left out. That near the conduction-band bottom, and at so high a charge, (0/−2) may not lie in the gap at all, given the error of the correction for the cell's size.", "These further numbers aren't settled. A state at a charge of +4 isn't counted, since the whole cell rearranged. If it is counted, then by r²SCAN's own states, at +4, +2, +1, 0, −1 and −2, (+4/+2) lies 0.73 eV above the valence-band top.", "The remaining notes are on the crystal's structure and ground state.", "The crystal's relaxation moved far from the starting structure."], "on_the_method": {"known_error": "This sort of defect wasn't checked systematically, but donors' levels deeper than 0.1 eV were 0.4 eV from measured ones on average, and anion vacancies' 0.6 eV; formation energies were 0.5 eV off for Schottky and Frenkel pairs, nearly all in halides, and a like calculation of neutral oxygen vacancies was 0.8 eV off."}}, "run_times": {"this_property": ["Our DFT code, r²SCAN single point (48 atoms, 12 k-points): 7 s on 16 vCPUs (AMD EPYC).", "Our DFT code, HSE06 single point with band energies (48 atoms, 6 k-points, bands at 1 k-point): 4.8 min on 32 vCPUs (Intel Xeon).", "Our DFT code, r²SCAN single point with band energies (48 atoms, 30 k-points, bands at 4 k-points): 61 s on 16 vCPUs (Intel Xeon).", "Our DFT code, r²SCAN DFPT Γ-point phonons, permittivity and Born charges with their ground state (48 atoms, 24 k-points, further k-points of its own for the field's response): 38 min on 16 vCPUs (Intel Xeon).", "Our DFT code, r²SCAN DFPT Γ-point phonons with their ground state (48 atoms, 72 k-points): 70 min on 16 vCPUs (Intel Xeon).", "pydefect, finite-size charge corrections, 30 runs: 2 to 4 s each on 4 vCPUs (Intel Xeon), summing to 69 s.", "Its runs, timed or not, include those on the perfect crystal, and any on an element, but not those behind its hull of competing phases."]}}